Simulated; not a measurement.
{"formula": "La8P3Te4Se", "space_group": "R-3m", "property": "Bader charges", "method": {"name": "r²SCAN+rVV10, with Bader's analysis of the density", "program": "our DFT code", "known_error": "In our tests on over 100 crystals, our DFT code's and VASP's mean charges of an element differed by 0.01 e in the median, and by about 0.3 e at most, in perchlorates, where our DFT code's match a calculation with all the electrons."}, "notes": ["A Bader charge is not an oxidation state: in a salt it's usually smaller, and in an alloy it also counts how the atoms share the space.", "Our own script averages the atoms' charges, and gives any maximum of the density on a bond between two like atoms of a non-metal or metalloid to those atoms.", "Electrons between the atoms, as in an electride, count as an atom's unless the density has a maximum there.", "The values leave out spin–orbit coupling."], "structure": {"cell": {"a": 8.736, "c": 22.228}, "sites": [["La", "6c", 0, 0, 0.2385], ["La", "18h", 0.1623, 0.8377, 0.0939], ["P", "9d", 0.5, 0, 0.5], ["Te", "3a", 0, 0, 0], ["Te", "9e", 0.5, 0, 0], ["Se", "3b", 0, 0, 0.5]], "relaxed_in": "r²SCAN+rVV10", "starting_structure": "a calculated one from the Alexandria database"}, "values": {"mean_charges_e": {"La": 1.58, "P": -1.91, "Te": -1.35, "Se": -1.49}, "mean_basin_volumes_Å3": {"La": 23.7, "P": 33.0, "Te": 42.0, "Se": 33.2}}, "ground_state": {"method": "r²SCAN+rVV10", "program": "our DFT code", "energy_above_hull_meV_per_atom": 0, "magnetic_order": "none"}, "run_times": {"this_property": ["Our DFT code, r²SCAN+rVV10 single point with Bader charges (16 atoms, 448 k-points): 43 s on 16 vCPUs (AMD EPYC)."]}}